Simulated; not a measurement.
{"formula": "Sr3BiO6", "space_group": "R-3", "property": "phonon spectrum", "method": {"name": "harmonic phonons by finite displacements in r²SCAN", "program": "The DFT code for the forces and phonopy 4.13 for the interpolation, with our own scripts for the force constants and sums", "known_error": "In our tests on crystals that r²SCAN makes magnetic metals, the highest optical frequency at Γ, without any longitudinal shift, was typically 4% from the measured one and at worst 19% (12 crystals), but it gave a stable ferromagnet (hcp Co) a large imaginary mode in two programs."}, "notes": ["The force constants are from frozen waves at 4 distinct wavevectors, on a superlattice that is at least 14 Å across.", "The k-mesh stands for a supercell 42 Å across, and not the 48 or more that we aim at in a metal, to keep within our limits on one calculation's memory and time.", "The electrons are smeared by 0.15 eV, which weakens any anomaly that comes from the Fermi surface.", "The sums over the modes are given whether or not the crystal survives to each temperature, and leave out anharmonicity, thermal expansion, the electrons' part and the spins' part.", "The k-points can move a metal's low modes far: in our tests a denser mesh raised one by half in one metal, and made a large imaginary one real in another.", "The spectrum is that of this magnetic state, and weak moments that the real metal lacks could hide an instability.", "An instability that the Fermi surface causes between the calculated wavevectors could be missed, as could a weak one to a uniform strain.", "The Debye temperature is that of a Debye spectrum with the same mean frequency, and can lie far from the usual one, which rests on the sound waves.", "The dispersion's lines are in the reciprocal axes of the conventional cell, and run from Γ up to the wave that doubles the primitive cell. A point with * is interpolated, which is least sure for the lowest branches, and can make a real mode imaginary.", "Wavevectors q are in the reciprocal axes of the conventional cell.", "The vibrations are calculated without spin–orbit coupling, which can shift them with such heavy atoms.", "The remaining notes are on the crystal's structure and ground state.", "r²SCAN can give a metal moments that are too large, or that the real one lacks, and can choose the wrong order."], "caution": "Some of these results are doubtful; see the notes after them.", "values": {"has_imaginary_modes": false, "highest_frequency_cm-1": 572, "optical_frequencies_at_gamma_cm-1": [71, 76, 76, 96, 96, 108, 110, 110, 114, 128, 129, 129, 131, 138, 138, 148, 153, 153, 163, 176, 176, 200, 200, 217, 221, 221, 242, 242, 244, 255, 255, 258, 267, 279, 279, 281, 301, 312, 312, 313, 316, 316, 325, 350, 350, 444, 444, 456, 471, 471, 488, 488, 498, 498, 512, 528, 572], "frequencies_at_zone_boundary_cm-1": {"q = (1/2, 0, 1/2)": [46, 49, 53, 57, 81, 89, 91, 102, 102, 106, 108, 115, 116, 117, 124, 125, 136, 143, 144, 149, 154, 156, 174, 176, 202, 208, 213, 217, 221, 233, 236, 246, 252, 256, 257, 258, 266, 274, 282, 288, 297, 303, 317, 327, 328, 341, 353, 359, 436, 446, 449, 461, 469, 490, 492, 494, 504, 518, 540, 554], "q = (0, 1/2, 1)": [57, 59, 66, 69, 71, 83, 92, 95, 98, 106, 107, 108, 115, 118, 127, 133, 134, 138, 144, 145, 148, 156, 157, 179, 203, 206, 215, 220, 221, 223, 233, 235, 248, 251, 252, 256, 265, 271, 290, 295, 307, 309, 314, 315, 326, 343, 355, 365, 431, 438, 456, 459, 460, 489, 494, 505, 512, 527, 527, 543], "q = (0, 0, 3/2)": [62, 62, 70, 70, 77, 86, 90, 90, 98, 98, 112, 112, 121, 121, 128, 130, 130, 139, 140, 144, 144, 155, 159, 159, 208, 208, 211, 218, 221, 221, 233, 233, 235, 248, 248, 252, 261, 261, 289, 291, 295, 295, 331, 331, 348, 348, 358, 358, 435, 435, 447, 447, 465, 502, 502, 510, 512, 512, 526, 530]}, "dispersion_cm-1": {"(ζ, 0, 0)": {"ζ = 0": [0, 0, 0, 71, 76, 76, 96, 96, 108, 110, 110, 114, 128, 129, 129, 131, 138, 138, 148, 153, 153, 163, 176, 176, 200, 200, 217, 221, 221, 242, 242, 244, 255, 255, 258, 267, 279, 279, 281, 301, 312, 312, 313, 316, 316, 325, 350, 350, 444, 444, 456, 471, 471, 488, 488, 498, 498, 512, 528, 572], "ζ = 3/4*": [57, 58, 59, 68, 82, 84, 90, 94, 102, 104, 107, 109, 115, 118, 123, 131, 134, 139, 144, 145, 151, 152, 168, 170, 205, 208, 213, 220, 221, 226, 233, 239, 245, 251, 253, 256, 262, 265, 286, 293, 297, 303, 320, 324, 334, 348, 355, 360, 434, 439, 452, 455, 461, 496, 498, 504, 506, 521, 529, 545], "ζ = 3/2": [57, 59, 66, 69, 71, 83, 92, 95, 98, 106, 107, 108, 115, 118, 127, 133, 134, 138, 144, 145, 148, 156, 157, 179, 203, 206, 215, 220, 221, 223, 233, 235, 248, 251, 252, 256, 265, 271, 290, 295, 307, 309, 314, 315, 326, 343, 355, 365, 431, 438, 456, 459, 460, 489, 494, 505, 512, 527, 527, 543]}, "(ζ, ζ, 0)": {"ζ = 0": [0, 0, 0, 71, 76, 76, 96, 96, 108, 110, 110, 114, 128, 129, 129, 131, 138, 138, 148, 153, 153, 163, 176, 176, 200, 200, 217, 221, 221, 242, 242, 244, 255, 255, 258, 267, 279, 279, 281, 301, 312, 312, 313, 316, 316, 325, 350, 350, 444, 444, 456, 471, 471, 488, 488, 498, 498, 512, 528, 572], "ζ = 1/3*": [45, 50, 65, 71, 77, 87, 90, 95, 98, 103, 108, 111, 115, 121, 126, 132, 134, 136, 142, 147, 153, 159, 166, 177, 203, 206, 214, 219, 221, 230, 237, 239, 249, 251, 255, 257, 265, 271, 287, 291, 301, 307, 314, 319, 331, 343, 355, 361, 435, 440, 452, 461, 465, 489, 494, 501, 504, 524, 532, 551], "ζ = 1/2": [57, 59, 66, 69, 71, 83, 92, 95, 98, 106, 107, 108, 115, 118, 127, 133, 134, 138, 144, 145, 148, 156, 157, 179, 203, 206, 215, 220, 221, 223, 233, 235, 248, 251, 252, 256, 265, 271, 290, 295, 307, 309, 314, 315, 326, 343, 355, 365, 431, 438, 456, 459, 460, 489, 494, 505, 512, 527, 527, 543]}, "(0, 0, ζ)": {"ζ = 0": [0, 0, 0, 71, 76, 76, 96, 96, 108, 110, 110, 114, 128, 129, 129, 131, 138, 138, 148, 153, 153, 163, 176, 176, 200, 200, 217, 221, 221, 242, 242, 244, 255, 255, 258, 267, 279, 279, 281, 301, 312, 312, 313, 316, 316, 325, 350, 350, 444, 444, 456, 471, 471, 488, 488, 498, 498, 512, 528, 572], "ζ = 3/4*": [43, 43, 63, 78, 80, 80, 95, 95, 99, 104, 104, 112, 116, 116, 129, 134, 134, 134, 147, 147, 150, 159, 170, 170, 205, 205, 214, 221, 221, 229, 238, 238, 250, 254, 254, 258, 266, 266, 283, 294, 300, 300, 323, 324, 324, 343, 358, 358, 439, 439, 456, 456, 457, 496, 496, 507, 507, 515, 526, 555], "ζ = 3/2": [62, 62, 70, 70, 77, 86, 90, 90, 98, 98, 112, 112, 121, 121, 128, 130, 130, 139, 140, 144, 144, 155, 159, 159, 208, 208, 211, 218, 221, 221, 233, 233, 235, 248, 248, 252, 261, 261, 289, 291, 295, 295, 331, 331, 348, 348, 358, 358, 435, 435, 447, 447, 465, 502, 502, 510, 512, 512, 526, 530]}}, "density_of_states": {"bin_width_cm-1": 40, "percent_of_modes": [1, 8, 14, 15, 3, 12, 11, 9, 7, 1, 2, 6, 7, 4, 0]}, "mean_frequency_cm-1": 251, "mean_frequency_by_element_cm-1": {"Sr": 134, "Bi": 118, "O": 332}, "debye_temperature_of_the_mean_frequency_K": 482, "widest_gap_cm-1": 66, "branch_groups": [{"branches": 24, "range_cm-1": [0, 179], "kinetic_energy_percent": {"Sr": 68, "Bi": 23}}, {"branches": 24, "range_cm-1": [200, 365], "kinetic_energy_percent": {"O": 92}}, {"branches": 5, "range_cm-1": [431, 471], "kinetic_energy_percent": {"O": 98}}, {"branches": 7, "range_cm-1": [488, 572], "kinetic_energy_percent": {"O": 97}}], "zero_point_energy_meV_per_atom": 46.7, "vibrational_free_energy_meV_per_atom": {"50 K": 46, "100 K": 44, "200 K": 30, "298 K": 6, "600 K": -105, "1000 K": -310}, "vibrational_entropy_J_per_K_mol_atoms": {"50 K": 2.5, "100 K": 8.1, "200 K": 18.6, "298 K": 26.7, "600 K": 42.8, "1000 K": 55.2}, "isochoric_heat_capacity_J_per_K_mol_atoms": {"50 K": 5.0, "100 K": 11.5, "200 K": 18.7, "298 K": 21.6, "600 K": 24.0, "1000 K": 24.6}, "isochoric_specific_heat_at_298_K_J_per_g_K": 0.38, "mean_on_site_force_constant_N_per_m": {"Sr": 107, "Bi": 277, "O": 118}, "rms_displacement_along_one_axis_at_298_K_Å": {"Sr": 0.093, "Bi": 0.08, "O": 0.104}, "rms_displacement_along_one_axis_at_0_K_Å": {"Sr": 0.041, "Bi": 0.031, "O": 0.063}, "rms_displacement_by_axis_at_298_K_Å": {"Sr": {"c": 0.099, "perpendicular to c": 0.089}, "Bi": {"c": 0.084, "perpendicular to c": 0.079}, "O": {"c": 0.11, "perpendicular to c": 0.101}}}, "structure": {"cell": {"a": 10.123, "c": 11.816}, "sites": [["Sr", "18f", 0.0376, 0.2681, 0.2083], ["Bi", "3a", 0, 0, 0], ["Bi", "3b", 0, 0, 0.5], ["O", "18f", 0.0258, 0.1767, 0.8915], ["O", "18f", 0.0284, 0.191, 0.4066]], "relaxed_in": "r²SCAN", "starting_structure": "a calculated one from the Alexandria database"}, "ground_state": {"method": "r²SCAN", "program": "dft", "energy_above_hull_meV_per_atom": 91, "magnetic_order": "ferromagnetic"}, "notes_on_the_results": {"notes": ["The zone's boundary is listed only where a wave doubles the cell. The softest mode there has 44% of its kinetic energy on Sr, 42% on Bi and 13% on O.", "It's calculated as a metal, without LO–TO splitting, so if the real crystal has a gap, the top of each band of modes may be too low.", "The forces are those of its calculated ferromagnetic order at 0 K.", "The remaining notes are on the crystal's structure and ground state.", "The crystal's carriers and moments are those of holes in its anions' p bands. A functional without exact exchange spreads such holes too far, and so can a hybrid on the same symmetric structure. A real crystal would probably trap them, on single anions or in bonds between two, and not be a magnetic metal."]}, "run_times": {"this_property": ["r²SCAN single point, 96 runs (spin-polarised): from 25 s (20 atoms, 6×6×6 k-mesh) to 3.4 min (40 atoms, 108 k-points) on 16 vCPUs, summing to 3.5 h.", "phonopy, phonon spectrum and thermal properties from given force constants (20 atoms): 2 s on 4 vCPUs (Intel Xeon).", "phonopy, phonon density of states from given force constants (20 atoms): 2 s on 4 vCPUs (AMD EPYC).", "phonopy, phonon dispersion from given force constants (20 atoms): 1 s on 4 vCPUs (AMD EPYC).", "Together these used 56 vCPU-hours."]}}